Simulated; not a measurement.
{"formula": "TaCr", "space_group": "P6_3/mmc", "property": "relaxed structure and formation energy", "method": {"name": "r²SCAN", "program": "dft", "known_error": "On magnetic metals in our tests, it missed measured formation enthalpies by 0.08 eV per atom and volumes by 2% on average. Its competing phases and elements may have used any of our builds. Put on one zero, their energies agreed within 0.13 meV per atom in nine of ten, but about one magnetic run in fifty ended in another state."}, "notes": ["A learned potential took the relaxation's first steps, and DFT finished it. No distortion of lower symmetry was looked for, except any that an order of spins or orbitals brings, so the crystal may be unstable against one.", "The values with spin–orbit coupling rest on a further run, with no atom moved and the spins started along c. All the others leave it out.", "The hull is built from a list of measured and predicted phases of these elements, in the same method. Most of those were relaxed by a learned potential and then loosely by DFT, which in a few left the potential's cell as it was.", "In our tests the cohesive energies of 22 transition metals missed by 0.4 eV per atom on average, and a compound carries its elements' errors in proportion.", "The states at the Fermi level are averaged over about 0.1 eV.", "A label such as Ta1 counts that element's sites, in the structure's order.", "The formation energy is relative to bcc Ta and antiferromagnetic bcc Cr.", "Our list of phases has no other structure of this formula, so none was compared.", "r²SCAN puts the magnetic metals Cr, Fe and Co too low in energy beside many of their compounds, so one that has been made can seem unstable, most of all where that element is among its competing phases. In our tests, the formation energies of CoSb, Co₂P, Zr₂Co, HfCo₂, FeGe, FeSi and Cr₃Si lay about 0.1 to 0.2 eV per atom above measured ones, but those of Pt's alloys with Cr or Fe (CrPt₃, FePt, FePt₃ and Fe₃Pt) lay about as far below.", "r²SCAN can give a metal moments that are too large, or that the real one lacks, and can choose the wrong order."], "caution": "Some of these results are doubtful; see the notes after them.", "structure": {"cell": {"a": 4.987, "c": 16.713}, "sites": [["Ta", "4e", 0, 0, 0.0923], ["Ta", "4f", "1/3", "2/3", 0.1245], ["Ta", "4f", "1/3", "2/3", 0.6577], ["Cr", "6g", 0.5, 0, 0], ["Cr", "6h", 0.1581, 0.3162, 0.25]], "relaxed_in": "r²SCAN", "before_relaxation": {"source": "a calculated one from the Open Quantum Materials Database", "space_group": "P6_3/mmc", "cell": {"a": 4.996, "c": 16.679}, "sites": [["Ta", "4e", 0, 0, 0.0924], ["Ta", "4f", "1/3", "2/3", 0.1248], ["Ta", "4f", "1/3", "2/3", 0.658], ["Cr", "6g", 0.5, 0, 0], ["Cr", "6h", 0.1575, 0.315, 0.25]]}}, "values": {"formation_energy_eV_per_atom": 0.099, "energy_above_hull_meV_per_atom": 104, "cohesive_energy_eV_per_atom": 5.62, "band_gap_eV": 0.0, "states_at_fermi_level_per_eV_per_atom": 0.61, "unenhanced_sommerfeld_coefficient_mJ_per_K2_per_mol_of_atoms": 1.43, "density_g_per_cm3": 12.89, "volume_Å3_per_atom": 15.0, "magnetic_order": "ferrimagnetic", "kind_of_order_is_decided_in_this_method": false, "net_moment_μB_per_formula_unit": 0.01, "formation_energy_with_spin_orbit_eV_per_atom": 0.091, "band_gap_with_spin_orbit_eV": 0.0, "states_at_fermi_level_with_spin_orbit_per_eV_per_atom": 0.62, "dimensions_of_bonding": 3, "is_polar": false, "nearest_neighbours_Å": {"Cr–Cr": 2.37, "Ta–Cr": 2.53, "Ta–Ta": 2.93}, "neighbours": {"Ta1": "7 Ta (3 at 2.93, 3 at 3.08 and 1 at 3.09 Å) and 9 Cr (6 at 2.93 and 3 at 2.97 Å)", "Ta2": "6 Cr (3 at 2.53 and 3 at 2.59 Å) and 6 Ta at 2.93 Å [icosahedron]", "Ta3": "7 Ta (3 at 2.93 and 4 at 3.08 Å) and 9 Cr (6 at 2.93 and 3 at 3.00 Å)", "Cr1": "4 Cr at 2.49 Å and 8 Ta (2 at 2.53, 4 at 2.93 and 2 at 3.00 Å) [icosahedron]", "Cr2": "4 Cr (2 at 2.37 and 2 at 2.62 Å) and 8 Ta (2 at 2.59, 4 at 2.93 and 2 at 2.97 Å) [icosahedron]"}, "lowest_mixture_of_other_formulas": [{"formula": "Ta", "space_group": "P-42_1m", "share_of_atoms": 0.5, "formation_energy_eV_per_atom": -0.01, "lies_below_the_elements_reference": true, "structure_is_from": "the Materials Project"}, {"formula": "Cr", "share_of_atoms": 0.5}], "energy_above_that_mixture_meV_per_atom": 104}, "notes_on_the_results": {"notes": ["The relaxed crystal is itself among the listed phases, one from OQMD.", "The magnetic order is undecided, since the lowest states are too close to rank with confidence.", "In its magnetic order, a distortion shifts atoms by up to 0.01 Å, which is averaged out in the structure that is given."]}, "run_times": {"relaxation_and_ground_state": ["The learned potential PET-OMat, first guess at the structure, which DFT may not use (24 atoms): 12 s on 4 vCPUs (AMD EPYC).", "r²SCAN single point, 12 runs (24 atoms): from 12 s (147 k-points, light settings) to 12 min (147 k-points, spin-polarised, light settings) on 4 vCPUs, summing to 23 min.", "r²SCAN single point (24 atoms, 147 k-points, spin-polarised, light settings): 10 s on one H100 GPU.", "r²SCAN single point, 4 runs (24 atoms, spin-polarised): from 88 s (300 k-points) to 2.2 min (240 k-points) on 16 vCPUs (AMD EPYC), summing to 7.0 min.", "r²SCAN relaxation (24 atoms, 192 k-points, 4 steps): 70 s on 4 vCPUs (Intel Xeon Platinum 8488C).", "r²SCAN relaxation, 3 runs (24 atoms, spin-polarised): from 92 s (147 k-points, 10 steps) to 6.5 min (192 k-points, 5 steps) on 16 vCPUs (AMD EPYC), summing to 10 min.", "r²SCAN relaxation (24 atoms, 192 k-points, spin-polarised, 5 steps): 8 s on one H100 GPU.", "r²SCAN single point, with its SCF unconverged, 4 runs (24 atoms, spin-polarised, light settings): from 12 min to 22 min (both of those: 147 k-points) on 4 vCPUs, summing to 65 min.", "r²SCAN single point, with its SCF unconverged (24 atoms, 147 k-points, spin-polarised, light settings): 42 min on 16 vCPUs (Intel Xeon).", "r²SCAN single point, 8 runs (spin-polarised): from 72 s to 15 min (both of those: 24 atoms, 147 k-points, light settings) on 16 vCPUs, summing to 67 min.", "r²SCAN single point, 4 runs (spin-polarised, light settings): from 57 s (24 atoms, 147 k-points) to 1.9 min (48 atoms, 72 k-points) on one H100 GPU, summing to 5.7 min.", "r²SCAN single point, 7 runs (24 atoms, 147 k-points, spin-polarised, light settings): 3.4 to 25 min each on 32 vCPUs, summing to 78 min.", "r²SCAN single point, 2 runs (24 atoms, 147 k-points, spin-polarised, light settings): 7.4 to 11 min each on 4 vCPUs.", "r²SCAN single point with band energies (24 atoms, 300 k-points, bands at 128 k-points, spin-polarised): 2.7 min on 16 vCPUs (AMD EPYC).", "r²SCAN single point with density of states (24 atoms, 60 k-points, 480-point k-mesh for the density of states, spin-polarised): 55 s on 16 vCPUs (AMD EPYC).", "r²SCAN+SOC single point with density of states (24 atoms, 60 k-points, 480-point k-mesh for the density of states): 32 min on 16 vCPUs (AMD EPYC).", "Together these used 92 vCPU-hours and 6.0 min of an H100."]}}